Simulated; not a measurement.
{"formula": "Pd6GaSn2", "space_group": "P-62m", "property": "relaxed structure and formation energy", "method": {"name": "r²SCAN", "program": "dft", "known_error": "On alloys and other crystals with few anions or none in our tests, it missed measured formation enthalpies by 0.05 eV per atom and volumes by 1.5% on average. Its competing phases and elements may have used any of our builds. Put on one zero, their energies agreed within 0.13 meV per atom in nine of ten, but about one magnetic run in fifty ended in another state."}, "notes": ["A learned potential took the relaxation's first steps, and DFT finished it. No distortion of lower symmetry was looked for, except any that an order of spins or orbitals brings, so the crystal may be unstable against one.", "The values with spin–orbit coupling rest on a further run, with no atom moved. All the others leave it out.", "The hull is built from a list of measured and predicted phases of these elements, in the same method. Most of those were relaxed by a learned potential and then loosely by DFT, which in a few left the potential's cell as it was.", "In our tests the cohesive energies of 22 transition metals missed by 0.4 eV per atom on average, and a compound carries its elements' errors in proportion.", "The states at the Fermi level are averaged over about 0.1 eV.", "A label such as Pd1 counts that element's sites, in the structure's order.", "The formation energy is relative to fcc Pd (ferromagnetic in r²SCAN, unlike the real metal; the moments lower that metal by about 10 meV per Pd atom), α-Ga and grey Sn.", "Our list of phases has no other structure of this formula, so none was compared.", "r²SCAN puts grey tin, the reference for Sn, about 0.1 eV per atom too far below white tin, the metal (against the real difference in Mehl et al., arXiv:2010.07168). So a metal's formation energy can be about 0.1 eV too high for each Sn atom, as our fit to measured intermetallics also finds, with a wide scatter. That changes its energy above the hull only where elemental Sn is a competing phase."], "structure": {"cell": {"a": 7.086, "c": 3.378}, "sites": [["Pd", "3f", 0.3823, 0, 0], ["Pd", "3g", 0.7394, 0, 0.5], ["Ga", "1a", 0, 0, 0], ["Sn", "2d", "1/3", "2/3", 0.5]], "relaxed_in": "r²SCAN", "before_relaxation": {"source": "a calculated one from the Alexandria database", "space_group": "P-62m", "cell": {"a": 7.202, "c": 3.348}, "sites": [["Pd", "3f", 0.3801, 0, 0], ["Pd", "3g", 0.735, 0, 0.5], ["Ga", "1a", 0, 0, 0], ["Sn", "2d", "1/3", "2/3", 0.5]]}}, "values": {"formation_energy_eV_per_atom": -0.565, "energy_above_hull_meV_per_atom": 1, "cohesive_energy_eV_per_atom": 4.34, "band_gap_eV": 0.0, "states_at_fermi_level_per_eV_per_atom": 0.33, "unenhanced_sommerfeld_coefficient_mJ_per_K2_per_mol_of_atoms": 0.77, "density_g_per_cm3": 10.69, "volume_Å3_per_atom": 16.32, "magnetic_order": "none", "formation_energy_with_spin_orbit_eV_per_atom": -0.559, "band_gap_with_spin_orbit_eV": 0.0, "states_at_fermi_level_with_spin_orbit_per_eV_per_atom": 0.33, "dimensions_of_bonding": 3, "is_polar": false, "nearest_neighbours_Å": {"Pd–Ga": 2.5, "Pd–Sn": 2.66}, "neighbours": {"Pd1": "1 Ga at 2.71 Å, 4 Sn at 2.78 Å and 6 Pd (4 at 2.93 and 2 at 3.04 Å)", "Pd2": "2 Ga at 2.50 Å, 2 Sn at 2.66 Å and 6 Pd (4 at 2.93 and 2 at 3.04 Å)", "Ga": "9 Pd (6 at 2.50 and 3 at 2.71 Å) [tricapped trigonal prism]", "Sn": "9 Pd (3 at 2.66 and 6 at 2.78 Å)"}, "shortest_distances_of_other_pairs_Å": {"Ga–Ga": 3.38, "Sn–Sn": 3.38}, "lowest_mixture_of_other_formulas": [{"formula": "Pd2Sn", "space_group": "Pnma", "share_of_atoms": 0.667, "formation_energy_eV_per_atom": -0.528, "structure_is_from": "the Materials Project"}, {"formula": "Pd2Ga", "space_group": "Pnma", "share_of_atoms": 0.333, "formation_energy_eV_per_atom": -0.645, "structure_is_from": "the Materials Project"}], "energy_above_that_mixture_meV_per_atom": 1}, "notes_on_the_results": {"notes": ["The relaxed crystal is itself among the listed phases, one from Alexandria.", "No lower state came from starting with parallel spins."]}, "run_times": {"relaxation_and_ground_state": ["The learned potential PET-MAD, first guess at the structure, which DFT may not use (9 atoms): 13 s on 4 vCPUs (Intel Xeon).", "r²SCAN single point, 5 runs (9 atoms): from 12 s (275 k-points, light settings) to 24 s (735 k-points) on 4 vCPUs (AMD EPYC), summing to 85 s.", "r²SCAN relaxation (9 atoms, 297 k-points, 6 steps): 28 s on 4 vCPUs (AMD EPYC).", "r²SCAN single point with band energies (9 atoms, 432 k-points, bands at 158 k-points): 17 s on 16 vCPUs (AMD EPYC).", "r²SCAN single point with density of states (9 atoms, 144 k-points, 1,152-point k-mesh for the density of states): 26 s on 4 vCPUs (AMD EPYC).", "r²SCAN+SOC single point with density of states (9 atoms, 144 k-points, 1,152-point k-mesh for the density of states): 29 s on 16 vCPUs (AMD EPYC).", "Together these used 22 vCPU-minutes."]}}